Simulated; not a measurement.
{"formula": "NiMnFeS3", "space_group": "P2_1/m", "property": "phonon spectrum", "method": {"name": "harmonic phonons by finite displacements in r²SCAN+rVV10", "program": "The DFT code for the forces and phonopy 4.13 for the interpolation, with our own scripts for the force constants and sums", "known_error": "In our tests on crystals that r²SCAN makes magnetic metals, the highest optical frequency at Γ, without any longitudinal shift, was typically 4% from the measured one and at worst 19% (12 crystals), but it gave a stable ferromagnet (hcp Co) a large imaginary mode in two programs."}, "notes": ["The force constants are from frozen waves at 8 distinct wavevectors, on a superlattice that is at least 7 Å across. The softest waves were calculated again with more k-points.", "The electrons are smeared by 0.15 eV, which weakens any anomaly that comes from the Fermi surface.", "The sums over the modes are given whether or not the crystal survives to each temperature, and leave out anharmonicity, thermal expansion, the electrons' part and the spins' part.", "The k-points can move a metal's low modes far: in our tests a denser mesh raised one by half in one metal, and made a large imaginary one real in another.", "An instability that the Fermi surface causes between the calculated wavevectors could be missed, as could a weak one to a uniform strain.", "The Debye temperature is that of a Debye spectrum with the same mean frequency, and can lie far from the usual one, which rests on the sound waves.", "The dispersion's lines are in the reciprocal axes of the conventional cell, and run from Γ up to the wave that doubles the primitive cell. A point with * is interpolated, which is least sure for the lowest branches, and can make a real mode imaginary. On a superlattice under 10 Å across, a low mode with * can be off by half or more, as one was in our test of HfVGe.", "Wavevectors q are in the reciprocal axes of the conventional cell.", "The remaining notes are on the crystal's structure and ground state.", "r²SCAN+rVV10 can give a metal moments that are too large, or that the real one lacks, and can choose the wrong order."], "caution": "Some of these results are doubtful; see the notes after them.", "values": {"has_imaginary_modes": null, "highest_frequency_cm-1": 385, "optical_frequencies_at_gamma_cm-1": [66, 74, 87, 92, 119, 135, 136, 138, 149, 169, 175, 178, 189, 206, 207, 211, 218, 225, 230, 249, 270, 284, 287, 294, 298, 302, 302, 310, 315, 328, 368, 379, 383], "frequencies_at_zone_boundary_cm-1": {"q = (1/2, 0, 1/2)": [29, 33, 57, 72, 74, 92, 92, 121, 134, 135, 136, 148, 171, 173, 177, 189, 205, 205, 211, 218, 225, 231, 251, 265, 284, 287, 289, 296, 297, 302, 310, 316, 325, 366, 381, 385], "q = (0, 0, 1/2)": [33, 38, 48, 50, 72, 84, 102, 113, 123, 127, 147, 154, 159, 174, 181, 198, 199, 205, 211, 214, 223, 234, 249, 275, 284, 288, 294, 296, 302, 303, 311, 312, 328, 372, 379, 382], "q = (1/2, 0, 0)": [50, 50, 54, 58, 74, 87, 108, 115, 121, 128, 145, 154, 160, 171, 181, 199, 201, 206, 211, 214, 220, 232, 250, 270, 284, 287, 291, 295, 296, 303, 309, 314, 323, 369, 382, 383], "q = (0, 1/2, 0)": [52, 52, 90, 90, 104, 104, 128, 128, 139, 139, 164, 164, 169, 169, 187, 187, 194, 194, 207, 207, 226, 226, 250, 250, 270, 270, 295, 295, 299, 299, 312, 312, 334, 334, 372, 372], "q = (1/2, 1/2, 0)": [59, 59, 92, 92, 128, 128, 132, 132, 138, 138, 158, 158, 175, 175, 180, 180, 193, 193, 208, 208, 227, 227, 261, 261, 268, 268, 294, 294, 305, 305, 312, 312, 337, 337, 373, 373], "q = (1/2, 1/2, 1/2)": [70, 70, 87, 87, 105, 105, 128, 128, 135, 135, 167, 167, 175, 175, 183, 183, 194, 194, 208, 208, 227, 227, 249, 249, 271, 271, 294, 294, 302, 302, 316, 316, 338, 338, 373, 373], "q = (0, 1/2, 1/2)": [71, 71, 96, 96, 127, 127, 134, 134, 137, 137, 157, 157, 177, 177, 184, 184, 193, 193, 208, 208, 226, 226, 259, 259, 266, 266, 294, 294, 302, 302, 308, 308, 338, 338, 371, 371]}, "dispersion_cm-1": {"(ζ, 0, 0)": {"ζ = 0": [0, 0, 0, 66, 74, 87, 92, 119, 135, 136, 138, 149, 169, 175, 178, 189, 206, 207, 211, 218, 225, 230, 249, 270, 284, 287, 293, 298, 302, 302, 310, 315, 327, 368, 379, 383], "ζ = 1/4*": [29, 31, 44, 60, 74, 86, 105, 113, 129, 132, 143, 152, 163, 173, 180, 195, 203, 206, 211, 218, 221, 232, 250, 270, 284, 287, 293, 296, 298, 302, 310, 314, 325, 368, 380, 384], "ζ = 1/2": [50, 50, 54, 58, 74, 87, 108, 115, 121, 128, 145, 154, 160, 171, 181, 199, 201, 206, 211, 214, 220, 232, 250, 270, 284, 287, 291, 295, 296, 303, 309, 314, 323, 369, 382, 383]}, "(0, ζ, 0)": {"ζ = 0": [0, 0, 0, 66, 74, 87, 92, 119, 135, 136, 138, 149, 169, 175, 178, 189, 206, 207, 211, 218, 225, 230, 249, 270, 284, 287, 293, 298, 302, 302, 310, 315, 327, 368, 379, 383], "ζ = 1/4*": [33, 58, 69, 88, 89, 101, 101, 127, 146, 146, 153, 157, 160, 172, 186, 186, 202, 206, 209, 216, 219, 230, 260, 269, 271, 280, 288, 291, 299, 303, 307, 307, 327, 350, 374, 377], "ζ = 1/2": [52, 52, 90, 90, 104, 104, 128, 128, 139, 139, 164, 164, 169, 169, 187, 187, 194, 194, 207, 207, 226, 226, 250, 250, 270, 270, 295, 295, 299, 299, 312, 312, 334, 334, 372, 372]}, "(0, 0, ζ)": {"ζ = 0": [0, 0, 0, 66, 74, 87, 92, 119, 135, 136, 138, 149, 169, 175, 178, 189, 206, 207, 211, 218, 225, 230, 249, 270, 284, 287, 293, 298, 302, 302, 310, 315, 327, 368, 379, 383], "ζ = 1/4*": [18, 25, 41, 53, 71, 85, 104, 111, 129, 132, 144, 152, 163, 175, 181, 193, 203, 206, 211, 218, 222, 233, 249, 273, 284, 288, 294, 296, 302, 303, 310, 314, 328, 370, 379, 383], "ζ = 1/2": [33, 38, 48, 50, 72, 84, 102, 113, 123, 127, 147, 154, 159, 174, 181, 198, 199, 205, 211, 214, 223, 234, 249, 275, 284, 288, 294, 296, 302, 303, 311, 312, 328, 372, 379, 382]}}, "density_of_states": {"bin_width_cm-1": 20, "percent_of_modes": [0, 1, 3, 5, 4, 5, 7, 7, 7, 7, 9, 5, 3, 6, 10, 9, 3, 1, 5, 1]}, "mean_frequency_cm-1": 210, "mean_frequency_by_element_cm-1": {"Ni": 170, "Mn": 171, "Fe": 202, "S": 240}, "debye_temperature_of_the_mean_frequency_K": 404, "widest_gap_cm-1": 14, "branch_groups": [{"branches": 22, "range_cm-1": [0, 234], "kinetic_energy_percent": {"S": 37, "Mn": 25, "Ni": 21, "Fe": 18}}, {"branches": 10, "range_cm-1": [248, 316], "kinetic_energy_percent": {"S": 72, "Ni": 13, "Fe": 10}}, {"branches": 4, "range_cm-1": [323, 385], "kinetic_energy_percent": {"S": 69, "Fe": 26}}], "zero_point_energy_meV_per_atom": 39.1, "vibrational_free_energy_meV_per_atom": {"50 K": 39, "100 K": 36, "200 K": 21, "298 K": -5, "600 K": -124, "1000 K": -341}, "vibrational_entropy_J_per_K_mol_atoms": {"50 K": 2.7, "100 K": 8.7, "200 K": 20.4, "298 K": 29.0, "600 K": 45.5, "1000 K": 58.1}, "isochoric_heat_capacity_J_per_K_mol_atoms": {"50 K": 5.1, "100 K": 12.8, "200 K": 20.3, "298 K": 22.6, "600 K": 24.3, "1000 K": 24.7}, "isochoric_specific_heat_at_298_K_J_per_g_K": 0.511, "mean_on_site_force_constant_N_per_m": {"Ni": 123, "Mn": 110, "Fe": 169, "S": 123}, "rms_displacement_along_one_axis_at_298_K_Å": null, "rms_displacement_along_one_axis_at_0_K_Å": null, "rms_displacement_by_axis_at_298_K_Å": null}, "structure": {"cell": {"a": 6.477, "b": 3.505, "c": 9.253, "beta": 98.34}, "sites": [["Ni", "2e", 0.0631, 0.25, 0.4192], ["Mn", "2e", 0.221, 0.25, 0.697], ["Fe", "2e", 0.617, 0.25, 0.0862], ["S", "2e", 0.5664, 0.25, 0.8388], ["S", "2e", 0.7353, 0.25, 0.497], ["S", "2e", 0.9483, 0.25, 0.179]], "relaxed_in": "r²SCAN+rVV10", "starting_structure": "a calculated one from the Open Quantum Materials Database"}, "ground_state": {"method": "r²SCAN+rVV10", "program": "dft", "energy_above_hull_meV_per_atom": 141, "magnetic_order": "antiferromagnetic"}, "notes_on_the_results": {"notes": ["The mode of 29 cm⁻¹ at q = (1/2, 0, 1/2) is within the calculation's noise of zero, and so might be imaginary.", "The zone's boundary is listed only where a wave doubles the cell. The softest mode there has 35% of its kinetic energy on S, 23% on Ni, 22% on Fe and 21% on Mn, and moves the atoms mostly along b.", "A mode at Γ or on the zone's boundary is too soft, beside the calculation's noise, to be sure of its frequency or that it's real, so the displacements are unsettled and may be far off, and the sums at 50 to 200 K are less sure than the rest.", "It's calculated as a metal, without LO–TO splitting, so if the real crystal has a gap, the top of each band of modes may be too low.", "The forces are those of its calculated antiferromagnetic order at 0 K.", "The remaining notes are on the crystal's structure and ground state.", "Against the structure on which the magnetic orders were first compared, the lowest one's relaxation strains the crystal by up to 1.4% and shifts atoms by up to 0.11 Å.", "The ground state's bands, in r²SCAN+rVV10, touch or overlap only slightly, and that functional can close a real gap."]}, "run_times": {"this_property": ["r²SCAN+rVV10 single point, 122 runs (spin-polarised): from 26 s (24 atoms, 144 k-points) to 5.8 min (48 atoms, 72 k-points) on 16 vCPUs, summing to 5.5 h.", "r²SCAN+rVV10 single point, 9 runs (48 atoms, 160 k-points, spin-polarised): 4.2 to 11 min each on 32 vCPUs, summing to 55 min.", "phonopy, phonon spectrum and thermal properties from given force constants (12 atoms): 2 s on 4 vCPUs (AMD EPYC).", "phonopy, phonon density of states from given force constants (12 atoms): 2 s on 4 vCPUs (AMD EPYC).", "phonopy, phonon dispersion from given force constants (12 atoms): 2 s on 4 vCPUs (AMD EPYC).", "Together these used 118 vCPU-hours."]}}